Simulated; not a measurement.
{"formula": "MgMn5Ti(PO4)6", "space_group": "P1", "property": "Bader charges", "method": {"name": "r²SCAN+U (U = 1.7 eV on Mn and 1.4 eV on Ti), with Bader's analysis of the density", "program": "our DFT code", "known_error": "In our tests on over 100 crystals, our DFT code's and VASP's mean charges of an element differed by 0.01 e in the median, and by about 0.3 e at most, in perchlorates, where our DFT code's match a calculation with all the electrons."}, "notes": ["Sites are numbered by element in the order of the structure's list, and are given only where an element's atoms differ by 0.05 e or more.", "A Bader charge is not an oxidation state: in a salt it's usually smaller, and in an alloy it also counts how the atoms share the space.", "Our own script averages the atoms' charges, and gives any maximum of the density on a bond between two like atoms of a non-metal or metalloid to those atoms.", "The remaining notes are on the crystal's structure and ground state.", "In our tests on oxides of divalent Mn or Ni, the gap in r²SCAN with a U was mostly too narrow, by up to 1.8 eV.", "r²SCAN+U can choose the wrong magnetic order, or give one to a crystal that really has none."], "caution": "The crystal's structure or ground state is in some doubt; see the notes after the results.", "values": {"mean_charges_e": {"Mg": 1.75, "Mn": 1.76, "Ti": 2.48, "P": 3.89, "O": -1.52}, "charges_of_unlike_sites_e": {"Mn1": 1.98, "Mn2": 1.93, "Mn3": 1.64, "Mn4": 1.64, "Mn5": 1.61, "O1": -1.43, "O2": -1.46, "O3": -1.6, "O4": -1.59, "O5": -1.48, "O6": -1.46, "O7": -1.55, "O8": -1.5, "O9": -1.47, "O10": -1.54, "O11": -1.55, "O12": -1.52, "O13": -1.44, "O14": -1.55, "O15": -1.55, "O16": -1.43, "O17": -1.52, "O18": -1.6, "O19": -1.55, "O20": -1.51, "O21": -1.6, "O22": -1.52, "O23": -1.44, "O24": -1.53}, "mean_basin_volumes_Å3": {"Mg": 4.4, "Mn": 9.9, "Ti": 6.8, "P": 2.8, "O": 15.8}}, "structure": {"cell": {"a": 8.596, "b": 8.631, "c": 8.666, "alpha": 88.29, "beta": 60.31, "gamma": 60.25}, "sites": [["Mg", "1a", -0.001, 0.0019, 0.001], ["Mn", "1a", 0.1957, 0.3957, 0.1867], ["Mn", "1a", 0.2353, 0.8692, 0.6374], ["Mn", "1a", 0.4833, 0.2531, 0.7599], ["Mn", "1a", 0.5134, 0.7344, 0.2246], ["Mn", "1a", 0.7454, 0.1202, 0.3632], ["Ti", "1a", 0.7975, 0.5944, 0.7955], ["P", "1a", 0.284, 0.4959, 0.4853], ["P", "1a", 0.2971, 0.6963, 0.9955], ["P", "1a", 0.6958, 0.788, 0.4967], ["P", "1a", 0.7145, 0.9888, 0.9762], ["P", "1a", 0.9932, 0.2089, 0.5046], ["P", "1a", 0.9968, 0.2991, 0.9996], ["O", "1a", 0.0481, 0.5894, 0.6527], ["O", "1a", 0.0846, 0.2602, 0.3261], ["O", "1a", 0.0928, 0.8635, 0.16], ["O", "1a", 0.1192, 0.1342, 0.8333], ["O", "1a", 0.1656, 0.3202, 0.9983], ["O", "1a", 0.182, 0.0132, 0.4733], ["O", "1a", 0.2924, 0.7513, 0.824], ["O", "1a", 0.3142, 0.5106, 0.9935], ["O", "1a", 0.3161, 0.4039, 0.3156], ["O", "1a", 0.3324, 0.6469, 0.4407], ["O", "1a", 0.4255, 0.3542, 0.5444], ["O", "1a", 0.491, 0.6672, 0.9933], ["O", "1a", 0.5241, 0.7957, 0.4686], ["O", "1a", 0.5415, 0.1494, 0.961], ["O", "1a", 0.6388, 0.9845, 0.5495], ["O", "1a", 0.679, 0.7121, 0.6642], ["O", "1a", 0.6878, 0.8234, 0.9817], ["O", "1a", 0.7129, 0.0325, 0.1472], ["O", "1a", 0.8004, 0.2034, 0.5501], ["O", "1a", 0.8341, 0.4883, 0.9963], ["O", "1a", 0.87, 0.2515, 0.169], ["O", "1a", 0.9087, 0.6571, 0.3202], ["O", "1a", 0.9158, 0.3525, 0.6706], ["O", "1a", 0.9401, 0.9398, 0.8111]], "relaxed_in": "r²SCAN+U (U = 1.7 eV on Mn and 1.4 eV on Ti)", "starting_structure": "a calculated one from the Materials Project"}, "ground_state": {"method": "r²SCAN+U", "program": "our DFT code", "energy_above_hull_meV_per_atom": 82, "magnetic_order": "ferrimagnetic", "kind_of_order_is_decided_in_this_method": false}, "notes_on_the_results": {"notes": ["The remaining notes are on the crystal's structure and ground state.", "The magnetic order is undecided, since the lowest states are too close to rank with confidence."]}, "run_times": {"this_property": ["Our DFT code, r²SCAN+U single point with Bader charges (37 atoms, 90 k-points, spin-polarised): 89 s on 16 vCPUs (AMD EPYC)."]}}